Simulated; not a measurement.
{"formula": "In2AlN3", "space_group": "Cmc2_1", "property": "Seebeck coefficient against doping and temperature", "of": {"carriers": "electrons"}, "method": {"name": "Boltzmann equation at a constant relaxation time, on r²SCAN's bands with spin–orbit coupling", "program": "The DFT code and BoltzTraP2 26.3.1"}, "notes": ["BoltzTraP2 interpolated the bands from 156 k-points that symmetry leaves distinct, and misses further points near the edges by about 1 meV.", "Each mass is that of one parabolic band with as many electrons and the same conductivity or Seebeck coefficient.", "The values without an axis are for grains of all orientations side by side.", "While one sign of carrier conducts, the coefficient depends on how the relaxation time changes with energy, and not on its length. The second set of values has scattering in proportion to the density of states, which in doped crystals missed measurements by more, nearly always falling short, and sometimes had the wrong sign.", "The highest power factor is sought among the dopings of 10¹⁷ to 10²¹ per cm³ that give the coefficient the carriers' own sign, and leave the Fermi level within 0.5 eV of the gap.", "Doping only moves the Fermi level in the static crystal's bands, which is crude at 10²¹ per cm³. Phonon drag and polarons are left out, and whether the crystal can be so doped or so heated isn't calculated.", "The remaining notes are on the crystal's structure and ground state.", "The gap in r²SCAN is typically 20 to 30% too narrow, by our tests."], "caution": "Some of these results are doubtful; see the notes after them.", "values": {"net_doping_per_cm3": [1e+18, 1e+19, 1e+20, 1e+21], "seebeck_coefficient_microvolt_per_K": {"300 K": [-258, -97, -27, null], "600 K": [-350, -168, -53, null], "900 K": [-407, -218, -79, null]}, "seebeck_coefficient_with_scattering_by_density_of_states_microvolt_per_K": {"300 K": [-207, -61, -8, null], "600 K": [-293, -116, -19, null], "900 K": [-345, -159, -32, null]}, "seebeck_coefficient_by_axis_microvolt_per_K": {"a": {"300 K": [-258, -97, -27, null], "600 K": [-350, -167, -53, null], "900 K": [-406, -218, -79, null]}, "b": {"300 K": [-258, -97, -27, null], "600 K": [-350, -168, -54, null], "900 K": [-407, -218, -80, null]}, "c": {"300 K": [-258, -97, -27, null], "600 K": [-350, -168, -54, null], "900 K": [-407, -218, -79, null]}}, "conductivity_over_relaxation_time_1e18_per_ohm_m_s": {"300 K": [0.17, 1.6, 12, null], "600 K": [0.16, 1.5, 11, null], "900 K": [0.14, 1.4, 11, null]}, "conductivity_over_relaxation_time_by_axis_1e18_per_ohm_m_s": {"a": {"300 K": [0.17, 1.6, 12, null], "600 K": [0.16, 1.5, 11, null], "900 K": [0.15, 1.4, 11, null]}, "b": {"300 K": [0.17, 1.6, 11, null], "600 K": [0.16, 1.5, 11, null], "900 K": [0.14, 1.4, 11, null]}, "c": {"300 K": [0.17, 1.6, 11, null], "600 K": [0.15, 1.5, 11, null], "900 K": [0.14, 1.4, 11, null]}}, "undoped_seebeck_coefficient_microvolt_per_K": {"900 K": -616}, "undoped_seebeck_coefficient_with_scattering_by_density_of_states_microvolt_per_K": {"900 K": -711}, "undoped_seebeck_coefficient_by_axis_microvolt_per_K": {"a": {"900 K": -616}, "b": {"900 K": -604}, "c": {"900 K": -628}}, "undoped_conductivity_over_relaxation_time_1e18_per_ohm_m_s": {"900 K": 0.0022}, "undoped_conductivity_over_relaxation_time_by_axis_1e18_per_ohm_m_s": {"a": {"900 K": 0.0022}, "b": {"900 K": 0.0022}, "c": {"900 K": 0.0021}}, "undoped_carriers_of_each_sign_per_cm3": {"900 K": 1.4e+16}, "fermi_level_above_the_conduction_band_bottom_eV": {"300 K": [-0.01, 0.1, 0.4, null], "600 K": [-0.08, 0.07, 0.39, null], "900 K": [-0.17, 0.03, 0.38, null]}, "conductivity_mass_in_electron_masses": {"300 K": [0.17, 0.18, 0.25, null], "600 K": [0.18, 0.19, 0.25, null], "900 K": [0.2, 0.2, 0.26, null]}, "seebeck_mass_in_electron_masses": {"300 K": [0.16, 0.16, 0.19, null], "600 K": [0.16, 0.17, 0.19, null], "900 K": [0.17, 0.17, 0.2, null]}, "highest_power_factor_over_relaxation_time_1e10_W_per_m_K2_s": {"300 K": 1.6, "600 K": 4.3, "900 K": 7.7}, "doping_at_that_power_factor_per_cm3": {"300 K": 5e+18, "600 K": 2e+19, "900 K": 3e+19}, "seebeck_coefficient_at_that_power_factor_microvolt_per_K": {"300 K": -136, "600 K": -134, "900 K": -133}, "gap_of_these_bands_eV": 1.36}, "structure": {"cell": {"a": 10.206, "b": 5.874, "c": 5.442}, "sites": [["In", "8b", 0.1619, 0.1736, 0], ["Al", "4a", 0, 0.341, 0.4976], ["N", "4a", 0, 0.3681, 0.1487], ["N", "8b", 0.1512, 0.1817, 0.601]], "relaxed_in": "r²SCAN", "starting_structure": "a calculated one from the Alexandria database"}, "ground_state": {"method": "r²SCAN", "program": "dft", "energy_above_hull_meV_per_atom": 12, "magnetic_order": "none"}, "notes_on_the_results": {"notes": ["The bands have a gap of 1.36 eV, against a gap of 1.36 eV without spin–orbit coupling.", "Within 0.3 eV of their bottom, the conduction bands have minima at Γ (one valley).", "The undoped values hang on the gap, and the coefficient above all on the assumption that electrons and holes have the same relaxation time. At 900 K they hold only for a perfect crystal, since a real one's defects can outnumber so few carriers. At 900 K the coefficient can be tens of μV/K off, since the sums count no state over 18 kT from the Fermi level. At 300 and 600 K the gap is too wide for the sums to give them.", "A null Seebeck coefficient at one doping is where the Fermi level would lie over 0.5 eV beyond the gap, which wasn't calculated."], "on_the_method": {"known_error": "In our only tests with gaps over 1 eV in r²SCAN, on three oxides and TiCoSb, whose gaps reach 2.2 eV, it fell short of all 14 measured coefficients, typically by a third."}}, "run_times": {"this_property": ["r²SCAN+SOC single point with band energies, 4 runs (12 atoms, 72 k-points): from 13 s (bands at 14 k-points) to 33 s (bands at 52 k-points) on 16 vCPUs, summing to 86 s.", "BoltzTraP2, band interpolation and Boltzmann transport (12 atoms, 14 bands, 156 irreducible k-points): 16 s on 4 vCPUs (AMD EPYC).", "BoltzTraP2, band interpolation and search for valleys (12 atoms, 14 bands, 156 irreducible k-points): 13 s on 4 vCPUs (AMD EPYC).", "Together these used 25 vCPU-minutes."]}}